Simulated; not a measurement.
{"formula": "Rb2S2", "space_group": "P-62m", "property": "point defect", "of": {"defect": "S vacancy", "site": ["S", "2e", 0, 0, 0.3228]}, "method": {"name": "r²SCAN+rVV10 supercell at one k-point, searched from several starting structures in PBEsol, corrected for its size, and set against HSE06's band edges", "program": "VASP 6.6.1, with our DFT code for the band edges and the permittivity, and pydefect 0.10.1 for the correction", "known_error": "Seven anion vacancies' levels were 0.6 eV from measured ones on average; formation energies were 0.5 eV off for Schottky and Frenkel pairs, nearly all in halides, and a like calculation of neutral oxygen vacancies was 0.8 eV off."}, "notes": ["The remaining notes are on the crystal's structure and ground state.", "The gap in r²SCAN+rVV10 is typically 20 to 30% too narrow, by our tests."], "caution": "Some of these results are doubtful; see the notes after them.", "structure": {"cell": {"a": 8.855, "c": 5.981}, "sites": [["Rb", "3f", 0.3054, 0, 0], ["Rb", "3g", 0.6408, 0, 0.5], ["S", "2e", 0, 0, 0.3228], ["S", "4h", "1/3", "2/3", 0.1786]], "relaxed_in": "r²SCAN+rVV10", "starting_structure": "a calculated one from the Materials Project"}, "values": {"host_band_gap_eV": 2.67, "stable_charges": [0], "transition_levels": [], "formation_energy_with_fermi_level_at_valence_band_top_eV": {"0": 0.13, "-1": 3.22}, "formation_energy_with_fermi_level_in_mid_gap_eV": 0.13, "growth_for_these_energies": {"favours_the_defect": "most", "chemical_potentials_from_elements_at_0_K_eV": {"S": -0.73}, "in_equilibrium_with": ["solid Rb₂S from the Materials Project"]}, "opposite_growth": {"chemical_potentials_from_elements_at_0_K_eV": {"S": -0.47}, "in_equilibrium_with": ["solid Rb₂S₃ from the Materials Project"], "adds_to_formation_energy_eV": 0.26}}, "ground_state": {"method": "r²SCAN+rVV10", "program": "our DFT code", "energy_above_hull_meV_per_atom": 0, "magnetic_order": "none"}, "notes_on_the_results": {"notes": ["Charges from +2 to −2 were calculated, in a supercell of 48 atoms whose images lie 10.7 Å apart. There, at one mean-value k-point, away from Γ, VASP relaxed eight defect structures with PBEsol, and then, with r²SCAN+rVV10, the best at each charge that the defect held. A relaxation stops, often at its first step in the second functional, once it is predicted to gain under 4 meV more in the first or 8 meV in the second, and that gain is counted. One that runs out of steps may have up to 50 meV left. The size correction (after Kumagai and Oba) uses a static permittivity of 4.7 to 6.4 by axis. Of two sites it is on the one that is lowest at a charge of 0, by 0.27 eV in PBEsol. Its other charges were started only there, and on another site its levels may differ.", "Aligned by the mean electrostatic potential, HSE06's valence-band top lies 0.43 eV below r²SCAN+rVV10's, and its conduction-band bottom 0.40 eV above r²SCAN+rVV10's, whose gap is 1.85 eV with the supercell's settings. Unless it is said below, a deep level stays put while those edges move, so its depth changes by that edge's shift.", "The defect is neutral at every Fermi level, with no level in the gap. No negative state was found to be stable in the gap (though the crossing (0/−1) lies only 0.41 eV inside the conduction band).", "At a charge of 0, one S atom nearby moves 1.0 Å, to lie between two empty sites, and then has 9 Rb at 3.32 to 3.77 Å.", "At a charge of −1, where it isn't stable, the last carriers may be the band's own, which only so small a cell holds near the defect. Only the nearest neighbours are listed, so longer bonds may be left out. HSE06 often makes so wide a gap too narrow, by a few tenths of an eV or, in the widest, by over 2 eV, so levels may lie further from one edge or both than is given, and one just inside the true gap may be missed. The edges' error also passes into the formation energies of charged states, and of those with a shallow or localised carrier.", "Another form of this crystal is 1 meV per atom lower, so this one may be unstable to a distortion that this supercell can't hold."]}, "run_times": {"this_property": ["Our DFT code, r²SCAN single point, 2 runs (12 atoms): 10 s (36 k-points) and 16 s (175 k-points) on 4 vCPUs (AMD EPYC).", "Our DFT code, r²SCAN single point with band energies (12 atoms, 36 k-points, bands at 45 k-points): 9 s on 16 vCPUs (AMD EPYC).", "Our DFT code, r²SCAN single point with band energies, 2 runs (12 atoms, 36 k-points): 13 s (bands at 13 k-points) and 15 s (bands at 11 k-points) on 4 vCPUs (AMD EPYC).", "Our DFT code, HSE06 single point (12 atoms, 36 k-points): 38 s on 16 vCPUs (AMD EPYC).", "Our DFT code, r²SCAN single point with band energies (12 atoms, 80 k-points, bands at 4 k-points): 12 s on 4 vCPUs (AMD EPYC).", "Our DFT code, r²SCAN DFPT Γ-point phonons, permittivity and Born charges with their ground state (12 atoms, 45 k-points, further k-points of its own for the field's response): 40 s on 16 vCPUs (AMD EPYC).", "pydefect, finite-size charge corrections, 7 runs: 2 s each on 4 vCPUs (Intel Xeon), summing to 14 s.", "Its runs, timed or not, include those on the perfect crystal, and any on an element, but not those behind its hull of competing phases."]}}